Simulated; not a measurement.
{"formula": "OsSi", "space_group": "P2_13", "property": "relaxed structure and ground state", "method": {"name": "r²SCAN+D3", "program": "dft", "in_general": "The crystal is relaxed with density functional theory in a plane-wave PAW code, using r²SCAN+D3, with spin. That is r²SCAN, a meta-GGA functional, with the D3(BJ) correction for dispersion forces. DFT starts from a learned potential's guess (PET-MAD or PET-OMat) where that lies near the starting structure, and from the starting structure too where the guess goes far. A few collinear magnetic orders are tried wherever a moment survives, and the relaxation keeps the starting symmetry unless such an order lowers it. All this is at 0 K, for perfectly ordered crystals, without zero-point energy, spin–orbit coupling or a Hubbard U. D3 adds an attraction between pairs of atoms, whose strength goes by their elements and their numbers of neighbours. It is used with Becke–Johnson damping and without its three-body term. D4 has one, but its pair terms differ too, since they depend on charges and have other fitted numbers. In the binding between layers, chains or molecules, that difference outweighed the triples in about half of 38 crystals that we compared. For some elements the pairs' strength can change abruptly with the number of neighbours, which put steps of up to 75 meV per atom in the energies of their measured crystals as we scaled the cells. Such steps turned up with Cr, Mn, Fe, Co, Ni, Ge, Mo, Tc, Ru, Pd, In, Sn, W, Re, Tl and Pb, though seldom with some of them."}, "structure": {"cell": {"a": 4.735}, "sites": [["Os", "4a", 0.1247, 0.1247, 0.1247], ["Si", "4a", 0.4137, 0.4137, 0.4137]], "relaxed_in": "r²SCAN+D3", "starting_structure": "a measured one from the Crystallography Open Database", "before_relaxation": {"space_group": "P2_13", "cell": {"a": 4.729}, "sites": [["Os", "4a", 0.11, 0.11, 0.11], ["Si", "4a", 0.41, 0.41, 0.41]]}}, "values": {"volume_Å3_per_atom": 13.27, "density_g_per_cm3": 13.66, "formation_energy_eV_per_atom": -0.416, "band_gap_eV": 0.61, "least_direct_gap_eV": 0.67, "magnetic_order": "none"}, "measured": ["Measured at an unlisted temperature: a = 4.729 Å (Korst et al., Journal of Physical Chemistry 61, 1541, 1957; COD 1527671). The relaxed volume is 0.4% larger. In the measured cell, the relaxed fractional coordinates put every atom within 0.12 Å of its measured place."], "notes_on_the_results": {"notes": ["Relaxed OsSi: space group P2_13, 8 atoms in the primitive cell, 13.27 Å³ per atom, 13.66 g/cm³", "Neighbours: Os has 7 Si (1 at 2.37, 3 at 2.41 and 3 at 2.74 Å) and 6 Os at 2.90 Å. Si has 7 Os (1 at 2.37, 3 at 2.41 and 3 at 2.74 Å). The shortest Si–Si distance is 2.95 Å.", "Formation energy: −0.416 eV per atom, from hcp Os (space group P6_3/mmc) and Si (space group Fd-3m).", "Magnetism: no moments survive from a start with parallel spins.", "Band gap (r²SCAN+D3): 0.61 eV, indirect, from a point near k = (0.29, 0, 0) to a point near k = (0.41, 0.04, 0). At their nearest, the two edges' k-points lie 0.17 Å⁻¹ apart. The least direct gap is 0.67 eV, at a point near k = (0.35, 0.04, 0). Here k is in the reciprocal axes of the conventional cell."]}, "run_times": {"this_calculation": ["r²SCAN+D3 single point, 2 runs (8 atoms): 5 s (432 k-points) and 17 s (5×5×5 k-mesh, spin-polarised) on 4 vCPUs.", "r²SCAN+D3 relaxation (8 atoms, 250 k-points, 6 steps): 34 s on 4 vCPUs (Intel Xeon).", "r²SCAN+D3 single point with band energies, 3 runs (8 atoms, 250 k-points): from 6 s (bands at 24 k-points) to 10 s (bands at 17 k-points) on 4 vCPUs, summing to 24 s.", "s-dftd3, D3 dispersion energies at several volumes (8 atoms): 1 s on 4 vCPUs (AMD EPYC).", "Together these used 5.4 vCPU-minutes."]}}